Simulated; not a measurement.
{"formula": "Sr2Pt6SiP", "space_group": "R-3m", "property": "relaxed structure and formation energy", "method": {"name": "r²SCAN", "program": "our DFT code", "known_error": "On alloys and other crystals with few anions or none in our tests, it missed measured formation enthalpies by 0.05 eV per atom and volumes by 1.5% on average. Its competing phases and elements may have used any of our builds. Put on one zero, their energies agreed within 0.13 meV per atom in nine of ten, but about one magnetic run in fifty ended in another state."}, "notes": ["A learned potential took the relaxation's first steps, and DFT finished it. No distortion of lower symmetry was looked for, except any that an order of spins or orbitals brings, so the crystal may be unstable against one.", "The values with spin–orbit coupling rest on a further run, with no atom moved. All the others leave it out. In our tests on six compounds, our DFT code and VASP differed by 0.01 eV per atom on average in the coupling's effect on the formation energy.", "The hull is built from a list of measured and predicted phases of these elements, in the same method. Most of those were relaxed by a learned potential and then loosely by DFT, which in a few left the potential's cell as it was.", "In our tests the cohesive energies of 22 transition metals missed by 0.4 eV per atom on average, and a compound carries its elements' errors in proportion.", "The states at the Fermi level are averaged over about 0.1 eV.", "Our list of phases has no other structure of this formula, so none was compared."], "structure": {"cell": {"a": 6.515, "c": 16.121}, "sites": [["Sr", "6c", 0, 0, 0.288], ["Pt", "18h", 0.1395, 0.8605, 0.1134], ["Si", "3a", 0, 0, 0], ["P", "3b", 0, 0, 0.5]], "relaxed_in": "r²SCAN", "before_relaxation": {"source": "a calculated one from the Alexandria database", "space_group": "R-3m", "cell": {"a": 6.557, "c": 16.264}, "sites": [["Sr", "6c", 0, 0, 0.287], ["Pt", "18h", 0.1401, 0.8599, 0.1127], ["Si", "3a", 0, 0, 0], ["P", "3b", 0, 0, 0.5]]}}, "values": {"formation_energy_eV_per_atom": -0.907, "energy_above_hull_meV_per_atom": 34, "cohesive_energy_eV_per_atom": 5.48, "band_gap_eV": 0.0, "states_at_fermi_level_per_eV_per_atom": 0.35, "unenhanced_sommerfeld_coefficient_mJ_per_K2_per_mol_of_atoms": 0.81, "density_g_per_cm3": 11.81, "volume_Å3_per_atom": 19.76, "magnetic_order": "none", "formation_energy_with_spin_orbit_eV_per_atom": -0.861, "band_gap_with_spin_orbit_eV": 0.0, "states_at_fermi_level_with_spin_orbit_per_eV_per_atom": 0.37, "dimensions_of_bonding": 3, "is_polar": false, "nearest_neighbours_Å": {"Pt–P": 2.35, "Pt–Si": 2.41, "Sr–Pt": 3.23}, "neighbours": {"Sr": "12 Pt (3 at 3.23, 3 at 3.37 and 6 at 3.45 Å), 1 P at 3.42 Å, 3 Si at 3.83 Å and 3 Sr at 4.04 Å", "Pt": "1 P at 2.35 Å, 1 Si at 2.41 Å (P–Pt–Si 152°), 4 Pt (2 at 2.73 and 2 at 2.78 Å) and 4 Sr (1 at 3.23, 1 at 3.37 and 2 at 3.45 Å)", "Si": "6 Pt at 2.41 Å", "P": "6 Pt at 2.35 Å and 2 Sr at 3.42 Å [PPt₆Sr₂ cube]"}, "lowest_mixture_of_other_formulas": [{"formula": "SrPt3P", "space_group": "P4/nmm", "share_of_atoms": 0.5, "formation_energy_eV_per_atom": -0.937, "structure_is_from": "our own calculations"}, {"formula": "Sr3Pt7Si2", "space_group": "R-3m", "share_of_atoms": 0.4, "formation_energy_eV_per_atom": -0.987, "structure_is_by_analogy": true}, {"formula": "Pt2Si", "space_group": "I4/mmm", "share_of_atoms": 0.1, "formation_energy_eV_per_atom": -0.769, "structure_is_from": "the Materials Project"}], "energy_above_that_mixture_meV_per_atom": 34}, "notes_on_the_results": {"notes": ["The formation energy is relative to fcc Sr (ferromagnetic in r²SCAN, unlike the real metal; the moments lower that metal by about 8 meV per Sr atom), fcc Pt, diamond Si and black P (measured enthalpies usually start from red P or else from white P, which lies higher).", "No lower state came from starting with parallel spins."]}, "run_times": {"relaxation_and_ground_state": ["The learned potential PET-MAD, first guess at the structure, which DFT may not use (10 atoms): 10 s on 4 vCPUs (Intel Xeon).", "Our DFT code, r²SCAN single point, 5 runs (10 atoms): from 10 s (6×6×6 k-mesh, light settings) to 19 s (448 k-points) on 4 vCPUs (AMD EPYC), summing to 75 s.", "Our DFT code, r²SCAN relaxation, 2 runs (10 atoms): 8 s (6×6×6 k-mesh, 6 steps) and 12 s (448 k-points, 4 steps) on 16 vCPUs (AMD EPYC).", "Our DFT code, r²SCAN single point with band energies (10 atoms, 6×6×6 k-mesh, bands at 116 k-points): 11 s on 16 vCPUs (AMD EPYC).", "Our DFT code, r²SCAN single point with density of states (10 atoms, 98 k-points, 784-point k-mesh for the density of states): 20 s on 4 vCPUs (AMD EPYC).", "Our DFT code, r²SCAN+SOC single point with density of states (10 atoms, 98 k-points, 784-point k-mesh for the density of states): 20 s on 16 vCPUs (AMD EPYC).", "Together these used 21 vCPU-minutes."]}}